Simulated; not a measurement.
{"formula": "MoAs2O7", "space_group": "P2_1/c", "property": "effective masses", "method": {"name": "r²SCAN+U+rVV10 without spin–orbit coupling or phonons, as the bare bands' conductivity masses, averaged over each edge's carriers at 300 K", "program": "The DFT code and BoltzTraP2 26.3.1"}, "notes": ["A carrier's mass is the harmonic mean over directions.", "The distance to the next band is the least at one k-point, among the states within 0.1 eV of the edge.", "Values are capped at 50 mₑ. A heavier mass is only rough, and the interpolation's noise can make it far too light.", "Coordinates of k are in the reciprocal axes of the conventional cell.", "The remaining notes are on the crystal's structure and ground state.", "In our tests on oxides, the gap in r²SCAN with a U missed measured ones by 0.5 eV on average, and was about as often too wide as too narrow."], "caution": "Some of these results are doubtful; see the notes after them.", "structure": {"cell": {"a": 7.682, "b": 4.54, "c": 16.697, "beta": 107.09}, "sites": [["Mo", "4e", 0.0652, -0.0001, 0.4007], ["As", "4e", 0.2347, 0.5397, 0.5582], ["As", "4e", 0.3974, 0.5544, 0.2864], ["O", "4e", 0.016, 0.2194, 0.6835], ["O", "4e", 0.0988, 0.2414, 0.525], ["O", "4e", 0.1585, 0.7469, 0.6254], ["O", "4e", 0.2164, 0.2263, 0.3763], ["O", "4e", 0.2516, 0.745, 0.4766], ["O", "4e", 0.4423, 0.1829, 0.2666], ["O", "4e", 0.4446, 0.0915, 0.106]], "relaxed_in": "r²SCAN+U+rVV10 (U = 2.7 eV on Mo)", "starting_structure": "a measured one from the Crystallography Open Database"}, "values": {"electron_mass_mₑ": 2.5, "electron_masses_by_direction_mₑ": {"along b": 1.0, "along a": 4.8, "normal to the ab plane": "over 50"}, "electron_mass_within_layers_mₑ": 1.9, "electron_density_of_states_mass_mₑ": 4.7, "effective_density_of_conduction_states_at_300_K_per_cm3": 2.6e+20, "conduction_bottom_at": "zone-boundary point k = (0.5, 0.5, −0.5)", "distance_to_the_next_conduction_band_eV": 0.0, "hole_mass_mₑ": 3.5, "hole_masses_by_direction_mₑ": {"along b": 1.3, "at 16° from the normal to the ab plane": 24, "at 16° from a": "over 50"}, "hole_mass_within_layers_mₑ": 2.4, "hole_density_of_states_mass_mₑ": 5.6, "effective_density_of_valence_states_at_300_K_per_cm3": 3.3e+20, "valence_top_at": "zone-boundary point k = (0.5, 0, 0)", "distance_to_the_next_valence_band_eV": 0.0}, "ground_state": {"method": "r²SCAN+U+rVV10", "program": "dft", "energy_above_hull_meV_per_atom": 30, "magnetic_order": "none"}, "notes_on_the_results": {"notes": ["Electrons, whose edge lies at the zone-boundary point k = (0.5, 0.5, −0.5): 1.00 mₑ along b, 4.75 along a and 220 normal to the ab plane, with a harmonic mean of 2.48. Within the layers the mass runs from 1.00 mₑ along b to 14.6 at 23° from [101], with a harmonic mean of 1.88. Their density-of-states mass, with all bands and valleys, is 4.71 mₑ. Two bands meet at the edge, to within 5 meV.", "Holes, whose edge lies at the zone-boundary point k = (0.5, 0, 0): 1.27 mₑ along b, 23.9 at 16° from the normal to the ab plane and 70 at 16° from a, with a harmonic mean of 3.54. Within the layers the mass runs from 1.27 mₑ along b to 25.5 at 23° from [101], with a harmonic mean of 2.41. Their density-of-states mass, with all bands and valleys, is 5.60 mₑ. At the edge's own wavevector, the next band lies 0.05 eV lower. Among the states within 0.1 eV of the edge, that vertical distance falls to zero.", "The remaining notes are on the crystal's structure and ground state.", "An estimate puts this formula's other structure higher. It rests on a stored DFT result in the DFT code's r²SCAN+U, shifted by a fit to the scale of the DFT code's r²SCAN+U+rVV10. Only the shift depends on a structure that a learned potential relaxed."], "on_the_method": {"known_error": "We have no test on bands as narrow as its holes', whose masses depend strongly on the functional and the U, and whose real carriers often hop as small polarons."}}, "run_times": {"this_property": ["r²SCAN+U+rVV10 single point with band energies, 5 runs (40 atoms, 70 k-points): from 25 s (bands at 33 k-points) to 2.2 min (bands at 320 k-points) on 16 vCPUs (AMD EPYC), summing to 7.1 min.", "BoltzTraP2, band interpolation and Boltzmann transport (40 atoms, 10 bands, 390 irreducible k-points): 6 s on 4 vCPUs (AMD EPYC).", "Together these used 1.9 vCPU-hours."]}}